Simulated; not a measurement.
{"formula": "Ba2Ti11O24", "space_group": "P1", "property": "electric field gradients and quadrupole couplings", "method": {"name": "r²SCAN", "program": "dft", "known_error": "In our tests on 74 crystals, 83 quadrupole couplings of various elements lay typically 10% from the measured ones, and within 25% four times in five, though small ones can be far off."}, "notes": ["The gradients are for atoms at rest. Vzz is the tensor's principal value of largest size. A coupling is the size of eQVzz/h, for the isotope's tabulated quadrupole moment Q (Stone, IAEA, INDC(NDS)-0833, 2021). A site's number counts its element's sites in the structure's order.", "The remaining notes are on the crystal's structure and ground state.", "In a wide-gap oxide of Ti, V, Nb, Ta, Mo or W, the gap in r²SCAN is typically 0 to 15% below the measured edge of absorption, by our tests."], "caution": "Some of these results are doubtful; see the notes after them.", "structure": {"cell": {"a": 7.144, "b": 7.418, "c": 8.898, "alpha": 77.91, "beta": 77.63, "gamma": 84.85}, "sites": [["Ba", "1a", -0.0036, -0.0166, 0.0109], ["Ba", "1a", 0.0157, 0.0104, 0.4391], ["Ti", "1a", 0.2054, 0.5427, 0.7561], ["Ti", "1a", 0.2117, 0.541, 0.4204], ["Ti", "1a", 0.2197, 0.5194, 0.0925], ["Ti", "1a", 0.5, 0.1664, 0.9462], ["Ti", "1a", 0.4989, 0.1859, 0.6048], ["Ti", "1a", 0.5209, 0.1694, 0.2651], ["Ti", "1a", 0.5349, 0.8195, 0.4817], ["Ti", "1a", 0.5348, 0.8181, 0.8375], ["Ti", "1a", 0.8258, 0.4906, 0.3245], ["Ti", "1a", 0.8278, 0.4848, 0.004], ["Ti", "1a", 0.8415, 0.4577, 0.6691], ["O", "1a", 0.0464, 0.641, 0.931], ["O", "1a", 0.0474, 0.6461, 0.603], ["O", "1a", 0.0544, 0.6497, 0.2641], ["O", "1a", 0.3218, 0.3952, 0.5963], ["O", "1a", 0.3264, 0.395, 0.9247], ["O", "1a", 0.3398, 0.4068, 0.2626], ["O", "1a", 0.3632, 0.0905, 0.1489], ["O", "1a", 0.3655, 0.0658, 0.8159], ["O", "1a", 0.3735, 0.0702, 0.4731], ["O", "1a", 0.3507, 0.7287, 0.0121], ["O", "1a", 0.3564, 0.7392, 0.3896], ["O", "1a", 0.3777, 0.7274, 0.6969], ["O", "1a", 0.6486, 0.2859, 0.7236], ["O", "1a", 0.6595, 0.2865, 0.4011], ["O", "1a", 0.6694, 0.2695, 0.0569], ["O", "1a", 0.6514, 0.9482, 0.6178], ["O", "1a", 0.6678, 0.9567, 0.9271], ["O", "1a", 0.6882, 0.9641, 0.2993], ["O", "1a", 0.7062, 0.6075, 0.8319], ["O", "1a", 0.7131, 0.618, 0.4952], ["O", "1a", 0.7141, 0.6061, 0.1613], ["O", "1a", 0.9808, 0.3551, 0.8253], ["O", "1a", 0.9846, 0.3567, 0.1634], ["O", "1a", 0.9841, 0.3625, 0.4936]], "relaxed_in": "r²SCAN", "starting_structure": "a calculated one from the Materials Project"}, "values": {"sites": {"Ba1": {"Vzz_1e21_V_per_m2": 13.9, "asymmetry": 0.38, "isotope": "137Ba", "quadrupole_coupling_size_MHz": 79.0, "highest_NQR_line_MHz": 40.5}, "Ba2": {"Vzz_1e21_V_per_m2": 17.4, "asymmetry": 0.3, "isotope": "137Ba", "quadrupole_coupling_size_MHz": 99.2, "highest_NQR_line_MHz": 50.3}, "Ti1": {"Vzz_1e21_V_per_m2": 1.49, "asymmetry": 0.62, "Vzz_axis": "at 90° to its shortest bond (to O)", "isotope": "49Ti", "quadrupole_coupling_size_MHz": 8.91, "highest_NQR_line_MHz": 1.83}, "Ti2": {"Vzz_1e21_V_per_m2": -3.19, "asymmetry": 0.79, "Vzz_axis": "at 30° to its shortest bond (to O)", "isotope": "49Ti", "quadrupole_coupling_size_MHz": 19.0, "highest_NQR_line_MHz": 3.81}, "Ti3": {"Vzz_1e21_V_per_m2": 4.34, "asymmetry": 0.55, "Vzz_axis": "at 88° to its shortest bond (to O)", "isotope": "49Ti", "quadrupole_coupling_size_MHz": 25.9, "highest_NQR_line_MHz": 5.38}, "Ti4": {"Vzz_1e21_V_per_m2": 3.27, "asymmetry": 0.78, "Vzz_axis": "at 57° to its shortest bond (to O)", "isotope": "49Ti", "quadrupole_coupling_size_MHz": 19.5, "highest_NQR_line_MHz": 3.91}, "Ti5": {"Vzz_1e21_V_per_m2": 2.28, "asymmetry": 0.37, "Vzz_axis": "at 77° to its shortest bond (to O)", "isotope": "49Ti", "quadrupole_coupling_size_MHz": 13.6, "highest_NQR_line_MHz": 2.88}, "Ti6": {"Vzz_1e21_V_per_m2": -2.8, "asymmetry": 0.95, "Vzz_axis": "at 54° to its shortest bond (to O)", "isotope": "49Ti", "quadrupole_coupling_size_MHz": 16.7, "highest_NQR_line_MHz": 3.24}, "Ti7": {"Vzz_1e21_V_per_m2": -2.74, "asymmetry": 0.46, "Vzz_axis": "at 21° to its shortest bond (to O)", "isotope": "49Ti", "quadrupole_coupling_size_MHz": 16.4, "highest_NQR_line_MHz": 3.43}, "Ti8": {"Vzz_1e21_V_per_m2": 2.97, "asymmetry": 0.89, "Vzz_axis": "at 73° to its shortest bond (to O)", "isotope": "49Ti", "quadrupole_coupling_size_MHz": 17.7, "highest_NQR_line_MHz": 3.47}, "Ti9": {"Vzz_1e21_V_per_m2": -2.87, "asymmetry": 0.64, "Vzz_axis": "at 26° to its shortest bond (to O)", "isotope": "49Ti", "quadrupole_coupling_size_MHz": 17.2, "highest_NQR_line_MHz": 3.52}, "Ti10": {"Vzz_1e21_V_per_m2": -2.69, "asymmetry": 0.91, "Vzz_axis": "at 25° to its shortest bond (to O)", "isotope": "49Ti", "quadrupole_coupling_size_MHz": 16.0, "highest_NQR_line_MHz": 3.13}, "Ti11": {"Vzz_1e21_V_per_m2": 3.04, "asymmetry": 0.19, "Vzz_axis": "at 54° to its shortest bond (to O)", "isotope": "49Ti", "quadrupole_coupling_size_MHz": 18.2, "highest_NQR_line_MHz": 3.88}, "O1": {"Vzz_1e21_V_per_m2": -0.97, "asymmetry": 0.98, "isotope": "17O", "quadrupole_coupling_size_MHz": 0.601, "highest_NQR_line_MHz": 0.159}, "O2": {"Vzz_1e21_V_per_m2": -1.23, "asymmetry": 0.2, "isotope": "17O", "quadrupole_coupling_size_MHz": 0.761, "highest_NQR_line_MHz": 0.227}, "O3": {"Vzz_1e21_V_per_m2": 1.08, "asymmetry": 0.89, "isotope": "17O", "quadrupole_coupling_size_MHz": 0.667, "highest_NQR_line_MHz": 0.18}, "O4": {"Vzz_1e21_V_per_m2": -2.63, "asymmetry": 0.25, "isotope": "17O", "quadrupole_coupling_size_MHz": 1.63, "highest_NQR_line_MHz": 0.483}, "O5": {"Vzz_1e21_V_per_m2": -2.65, "asymmetry": 0.71, "isotope": "17O", "quadrupole_coupling_size_MHz": 1.64, "highest_NQR_line_MHz": 0.455}, "O6": {"Vzz_1e21_V_per_m2": -2.23, "asymmetry": 0.94, "isotope": "17O", "quadrupole_coupling_size_MHz": 1.38, "highest_NQR_line_MHz": 0.37}, "O7": {"Vzz_1e21_V_per_m2": -2.31, "asymmetry": 0.61, "isotope": "17O", "quadrupole_coupling_size_MHz": 1.43, "highest_NQR_line_MHz": 0.403}, "O8": {"Vzz_1e21_V_per_m2": -0.56, "asymmetry": 0.15, "isotope": "17O", "quadrupole_coupling_size_MHz": 0.347, "highest_NQR_line_MHz": 0.104}, "O9": {"Vzz_1e21_V_per_m2": -0.53, "asymmetry": 0.66, "isotope": "17O", "quadrupole_coupling_size_MHz": 0.327, "highest_NQR_line_MHz": 0.092}, "O10": {"Vzz_1e21_V_per_m2": 1.71, "asymmetry": 0.48, "isotope": "17O", "quadrupole_coupling_size_MHz": 1.06, "highest_NQR_line_MHz": 0.304}, "O11": {"Vzz_1e21_V_per_m2": 1.11, "asymmetry": 0.76, "isotope": "17O", "quadrupole_coupling_size_MHz": 0.685, "highest_NQR_line_MHz": 0.189}, "O12": {"Vzz_1e21_V_per_m2": -1.14, "asymmetry": 0.54, "isotope": "17O", "quadrupole_coupling_size_MHz": 0.708, "highest_NQR_line_MHz": 0.202}, "O13": {"Vzz_1e21_V_per_m2": -2.03, "asymmetry": 0.26, "isotope": "17O", "quadrupole_coupling_size_MHz": 1.25, "highest_NQR_line_MHz": 0.371}, "O14": {"Vzz_1e21_V_per_m2": -2.38, "asymmetry": 0.5, "isotope": "17O", "quadrupole_coupling_size_MHz": 1.48, "highest_NQR_line_MHz": 0.424}, "O15": {"Vzz_1e21_V_per_m2": 1.71, "asymmetry": 0.82, "isotope": "17O", "quadrupole_coupling_size_MHz": 1.06, "highest_NQR_line_MHz": 0.288}, "O16": {"Vzz_1e21_V_per_m2": -0.32, "asymmetry": 0.29, "isotope": "17O", "quadrupole_coupling_size_MHz": 0.199, "highest_NQR_line_MHz": 0.059}, "O17": {"Vzz_1e21_V_per_m2": -1.65, "asymmetry": 0.63, "isotope": "17O", "quadrupole_coupling_size_MHz": 1.02, "highest_NQR_line_MHz": 0.287}, "O18": {"Vzz_1e21_V_per_m2": 1.74, "asymmetry": 0.92, "isotope": "17O", "quadrupole_coupling_size_MHz": 1.08, "highest_NQR_line_MHz": 0.289}, "O19": {"Vzz_1e21_V_per_m2": -2.16, "asymmetry": 0.34, "isotope": "17O", "quadrupole_coupling_size_MHz": 1.33, "highest_NQR_line_MHz": 0.392}, "O20": {"Vzz_1e21_V_per_m2": -2.07, "asymmetry": 0.32, "isotope": "17O", "quadrupole_coupling_size_MHz": 1.28, "highest_NQR_line_MHz": 0.377}, "O21": {"Vzz_1e21_V_per_m2": -0.76, "asymmetry": 0.54, "isotope": "17O", "quadrupole_coupling_size_MHz": 0.47, "highest_NQR_line_MHz": 0.134}, "O22": {"Vzz_1e21_V_per_m2": -0.49, "asymmetry": 0.35, "isotope": "17O", "quadrupole_coupling_size_MHz": 0.3, "highest_NQR_line_MHz": 0.088}, "O23": {"Vzz_1e21_V_per_m2": -1.01, "asymmetry": 0.82, "isotope": "17O", "quadrupole_coupling_size_MHz": 0.623, "highest_NQR_line_MHz": 0.17}, "O24": {"Vzz_1e21_V_per_m2": 0.47, "asymmetry": 0.9, "isotope": "17O", "quadrupole_coupling_size_MHz": 0.289, "highest_NQR_line_MHz": 0.078}}}, "ground_state": {"method": "r²SCAN", "program": "dft", "energy_above_hull_meV_per_atom": 29, "magnetic_order": "none"}, "notes_on_the_results": {"notes": ["Where the asymmetry is near 1, Vzz's sign and axis say little."]}, "run_times": {"this_property": ["r²SCAN single point with electric field gradients (37 atoms, 100 k-points): 27 s on 16 vCPUs (AMD EPYC)."]}}